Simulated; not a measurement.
{"formula": "SiC", "space_group": "R3m", "property": "surface energy and band edges", "of": {"face": "(0 1 -1 2)", "terminations": ["C (out of Si4C4), with SiC (out of Si3C3) at 0.53 Å, half a plane of Si4C4 at 1.02 Å, half a plane of Si4C4 at 1.41 Å, Si4C4 at 2.00 Å, Si3C3 (out of Si4C4) at 2.60 Å and Si3C3 at 3.05 Å beneath it as cut", "SiC (out of Si4C4), with half a plane of Si4C4 at 0.89 Å, half a plane of Si4C4 at 1.57 Å, Si2C2 (out of Si3C3) at 2.03 Å, Si4C3 (out of Si4C4) at 2.50 Å and Si4C4 at 3.02 Å beneath it as cut"]}, "method": {"name": "r²SCAN on a slab, with HSE06 for the band edges that are marked so", "program": "dft", "known_error": "In our tests on ten faces, ionisation energies were on average 0.4 eV off in HSE06 and 0.8 in r²SCAN, and up to 1.1 and 1.7 too low (MgO), and seven faces' affinities 0.3 and 0.4 eV off on average, and up to 0.9 and 1.2; the surface energy is untested."}, "notes": ["The band edges given are the crystal's own.", "Broken Si–C bonds may be left dangling, and a face that rebonds can have a far lower energy and other band edges.", "The surface stress is rough: in our test on one face of a metal, it went from 0.8 to 1.9 N/m with the mesh and the thickness.", "The cut isn't flat, but goes round some atoms.", "The cut breaks 13.6 Si–C (1.88 to 1.89 Å) bonds per nm², for the two new faces together.", "The slab's two sides differ, so its energy and stress are their means, and any pair of numbers is in the order of the terminations.", "The slab is bare and stoichiometric. A learned potential (PET-OMat) chose its cut and starting positions, from which r²SCAN relaxed it, with its middle held. A reconstruction may have been missed.", "The remaining notes are on the crystal's structure and ground state.", "The gap in r²SCAN is typically 20 to 30% too narrow, by our tests."], "caution": "Some of these results are doubtful; see the notes after them.", "values": {"mean_surface_energy_J_per_m2": 3.87, "ionisation_energy_eV": [5.98, 5.96], "electron_affinity_eV": [3.77, 3.75], "ionisation_energy_hse06_eV": [6.28, 6.29], "electron_affinity_hse06_eV": [3.55, 3.55], "work_function_eV": [4.84, 4.81], "mean_tensile_surface_stress_averaged_over_directions_N_per_m": -0.3, "outer_atoms_move_out_from_slab_middle_A": [{"C": -0.78}, {"Si": -0.19, "C": -0.19}]}, "measured": ["Measured on SiC (4H, P63mc): electron affinity 3.8 eV (approximate value).", "Measured on SiC (6H, P63mc): electron affinity 3.3 eV.", "Measured on SiC (6H, P63mc): electron affinity 3.7 eV (300 K).", "Measured on SiC (α (hexagonal), P63mc): electron affinity 3.3 eV.", "Measured on SiC (phase not stated): electron affinity 4 eV.", "Measured on SiC (phase not stated): ionisation energy 6.46 eV (p-type; sum of electron affinity and band gap).", "Measured on SiC (cubic, F-43m): ionisation energy 7 eV (photoemission threshold).", "Measured on SiC (hexagonal, P63mc): mean surface energy 3 J/m².", "Measured on SiC (4H, P63mc): work function 4.5 eV.", "Measured on SiC (phase not stated): work function 3.5 eV (effective Richardson value, thermionic emission).", "Measured on SiC (phase not stated): work function 4.4 eV."], "structure": {"cell": {"a": 3.079, "c": 143.503}, "sites": [["Si", "3a", 0, 0, 0], ["Si", "3a", 0, 0, 0.0351], ["Si", "3a", 0, 0, 0.0877], ["Si", "3a", 0, 0, 0.1404], ["Si", "3a", 0, 0, 0.193], ["Si", "3a", 0, 0, 0.2456], ["Si", "3a", 0, 0, 0.2983], ["Si", "3a", 0, 0, 0.3509], ["Si", "3a", 0, 0, 0.4035], ["Si", "3a", 0, 0, 0.4386], ["Si", "3a", 0, 0, 0.5088], ["Si", "3a", 0, 0, 0.5439], ["Si", "3a", 0, 0, 0.614], ["Si", "3a", 0, 0, 0.6491], ["Si", "3a", 0, 0, 0.7193], ["Si", "3a", 0, 0, 0.7895], ["Si", "3a", 0, 0, 0.8246], ["Si", "3a", 0, 0, 0.8947], ["Si", "3a", 0, 0, 0.9298], ["C", "3a", 0, 0, 0.0132], ["C", "3a", 0, 0, 0.0483], ["C", "3a", 0, 0, 0.1009], ["C", "3a", 0, 0, 0.1535], ["C", "3a", 0, 0, 0.2062], ["C", "3a", 0, 0, 0.2588], ["C", "3a", 0, 0, 0.3115], ["C", "3a", 0, 0, 0.3641], ["C", "3a", 0, 0, 0.4167], ["C", "3a", 0, 0, 0.4518], ["C", "3a", 0, 0, 0.5219], ["C", "3a", 0, 0, 0.557], ["C", "3a", 0, 0, 0.6272], ["C", "3a", 0, 0, 0.6623], ["C", "3a", 0, 0, 0.7325], ["C", "3a", 0, 0, 0.8026], ["C", "3a", 0, 0, 0.8377], ["C", "3a", 0, 0, 0.9079], ["C", "3a", 0, 0, 0.943]], "relaxed_in": "r²SCAN", "starting_structure": "a calculated one from the Materials Project", "slab": {"atoms": 228, "thickness_A": 16.0, "surface_cell": {"a": 3.08, "b": 47.87, "gamma": 90.0}}}, "ground_state": {"method": "r²SCAN", "program": "dft", "energy_above_hull_meV_per_atom": 0, "magnetic_order": "none"}, "notes_on_the_results": {"notes": ["The slab has no gap, because its faces have states of their own or charge passes between them. Moments or a larger reconstruction could open a gap and lower the energy.", "HSE06 was run on a mesh that is coarse for a slab with no gap, so its band edges are less sure.", "Another cut of this face gives 3.74 J/m², as the mean of its two sides."]}, "run_times": {"this_property": ["The learned potential PET-OMat, first guess at the structure, which DFT may not use (38 atoms): 11 s on 4 vCPUs (Intel Xeon).", "The learned potential PET-OMat, screening and relaxations of candidate slabs, 7 runs: from 7 s (at most 128 atoms) to 4.9 min (at most 200 atoms, 9 faces) on 16 vCPUs, summing to 12 min.", "r²SCAN single point, 31 runs: from 23 s (76 atoms, 49 k-points, cell with vacuum) to 21 min (228 atoms, 36 k-points, cell with vacuum) on 16 vCPUs, summing to 3.5 h.", "r²SCAN single point, 4 runs (38 atoms): from 32 s (49 k-points) to 1.7 min (70 k-points) on 4 vCPUs (Intel Xeon), summing to 4.3 min.", "r²SCAN relaxation in a fixed cell, 15 runs (cell with vacuum): from 2.0 min (152 atoms, 6 k-points, 9 steps) to 12 min (228 atoms, 12 k-points, 7 steps) on 16 vCPUs, summing to 99 min.", "HSE06 single point with band energies (38 atoms, 64 k-points, bands at 1 k-point): 45 s on 16 vCPUs (Intel Xeon).", "r²SCAN single point with band energies, 2 runs (38 atoms, bands at 1 k-point): 20 s (49 k-points) and 23 s (64 k-points) on 4 vCPUs (Intel Xeon).", "HSE06 single point, 4 runs (152 atoms, 7 k-points, cell with vacuum): 11 to 25 min each on 16 vCPUs, summing to 79 min.", "HSE06 single point (152 atoms, 7 k-points, cell with vacuum): 7.4 min on 32 vCPUs (AMD EPYC).", "Together these used 112 vCPU-hours.", "These runs were for 6 cuts of its faces together."]}}